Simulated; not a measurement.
{"formula": "La5V3O7S6", "space_group": "Pmmn", "property": "phonon spectrum", "method": {"name": "harmonic phonons by finite displacements in r²SCAN", "program": "The DFT code for the forces and phonopy 4.13 for the interpolation, with our own scripts for the force constants and sums"}, "notes": ["The force constants are from frozen waves at 8 distinct wavevectors, on a superlattice that is at least 7 Å across.", "The electrons are smeared by 0.15 eV, which weakens any anomaly that comes from the Fermi surface.", "The zone's boundary is listed only where a wave doubles the cell.", "The k-points can move a metal's low modes far: in our tests a denser mesh raised one by half in one metal, and made a large imaginary one real in another.", "The spectrum is that of this magnetic state, and weak moments that the real metal lacks could hide an instability.", "The dispersion's lines are in the reciprocal axes of the conventional cell, and run from Γ up to the wave that doubles the primitive cell. A point with * is interpolated, which is least sure for the lowest branches, and can make a real mode imaginary. On a superlattice under 10 Å across, a low mode with * can be off by half or more, as one was in our test of HfVGe. Only the lowest and the highest modes are listed, and … stands for the rest.", "r²SCAN can invent an imaginary mode in a magnetic metal: in our test it gave a stable ferromagnet (hcp Co) a large one, in two programs.", "A negative frequency is an imaginary one.", "Wavevectors q are in the reciprocal axes of the conventional cell.", "The remaining notes are on the crystal's structure and ground state.", "Without a U, r²SCAN can turn an insulating oxide or halide with moments into a metal.", "r²SCAN can give a metal moments that are too large, or that the real one lacks, and can choose the wrong order."], "caution": "Some of these results are doubtful; see the notes after them.", "structure": {"origin_choice": 2, "cell": {"a": 3.808, "b": 17.972, "c": 10.257}, "sites": [["La", "2a", 0.25, 0.25, 0.2316], ["La", "4e", 0.25, 0.0866, 0.5865], ["La", "4e", 0.25, 0.6344, 0.0287], ["V", "2b", 0.25, 0.75, 0.3127], ["V", "4e", 0.25, 0.0565, 0.2488], ["O", "2b", 0.25, 0.75, 0.902], ["O", "4e", 0.25, 0.1269, 0.1114], ["O", "4e", 0.25, 0.5028, 0.3957], ["O", "4e", 0.25, 0.6506, 0.2892], ["S", "2a", 0.25, 0.25, 0.5403], ["S", "2a", 0.25, 0.25, 0.8581], ["S", "4e", 0.25, 0.013, 0.8505], ["S", "4e", 0.25, 0.6299, 0.6464]], "relaxed_in": "r²SCAN", "starting_structure": "a calculated one from the Open Quantum Materials Database"}, "values": {"has_imaginary_modes": null, "most_imaginary_frequency_cm-1": null, "most_imaginary_at": null, "highest_frequency_cm-1": null, "optical_frequencies_at_gamma_cm-1": null, "frequencies_at_zone_boundary_cm-1": null, "dispersion_cm-1": null, "density_of_states": null, "mean_frequency_cm-1": null, "zero_point_energy_meV_per_atom": null, "vibrational_entropy_J_per_K_mol_atoms": null, "isochoric_heat_capacity_J_per_K_mol_atoms": null}, "ground_state": {"method": "r²SCAN", "program": "dft", "energy_above_hull_meV_per_atom": 0, "magnetic_order": "ferromagnetic", "kind_of_order_is_decided_in_this_method": false}, "notes_on_the_results": {"notes": ["Harmonic force constants are symmetric, but those from this crystal's frozen waves depart from that by up to 3.4 eV/Å², where under 0.01 is usual. So the waves' forces are unsound, perhaps because the electrons didn't keep one state as the atoms moved, and they don't show whether the crystal would distort. None of the spectrum's numbers counts as a value.", "The imaginary modes weren't calculated again with more k-points, although too few can make one where the bands are steep.", "There are imaginary modes at 8 of the 8 wavevectors that were calculated. The lowest calculated mode is 696i cm⁻¹ at q = (0, 0, 1/2). It has 46% of its kinetic energy on S, 28% on O and 26% on V, and moves the atoms mostly along a.", "The sums over the modes don't count as values, since they need every mode to be real. With every imaginary mode, which is 7.0% of all, taken as a real one of the same size, the sums over the zone give a mean frequency of 257 cm⁻¹, a zero-point energy of 47.7 meV per atom, and at 298 K an entropy of 25.4 and a heat capacity of 21.5 J/(K·mol of atoms).", "The forces are those of its calculated ferromagnetic order at 0 K.", "The remaining notes are on the crystal's structure and ground state.", "The magnetic order is undecided, since the lowest states are too close to rank with confidence.", "The ground state's Fermi level lies about 0.2 eV above a gap of about 0.8 eV, with 2 electrons between them for every 42 atoms."], "on_the_method": {"known_error": "This calculation's forces are unsound, so the errors that the method had in our tests don't apply to it."}}, "run_times": {"this_property": ["r²SCAN single point, 172 runs (spin-polarised): from 62 s (42 atoms, 64 k-points) to 31 min (84 atoms, 32 k-points) on 16 vCPUs, summing to 43 h.", "phonopy, phonon spectrum and thermal properties from given force constants (42 atoms): 3 s on 4 vCPUs (AMD EPYC).", "phonopy, phonon density of states from given force constants (42 atoms): 2 s on 4 vCPUs (AMD EPYC).", "phonopy, phonon dispersion from given force constants (42 atoms): 2 s on 4 vCPUs (AMD EPYC).", "Together these used 684 vCPU-hours."]}}